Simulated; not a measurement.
{"material": "amorphous SiO₂/largely crystalline HfO₂ with an oxide layer of 50% Ce and 50% Po", "family": "dipole layers between amorphous silica and largely crystalline hafnia", "design": {"dopant": "Ce", "codopant": "Po", "share": 50}, "added_cations_1e14_per_cm2": {"Ce": 3.63, "Po": 3.63}, "method": "Learned potentials made this structure. NEP89 quenched the two films, and PET-MAD relaxed them, and then, with every mass set to 25 u, melted the middle of the stack at 5000 K, held it at 3200 K for 4.5 ps, cooled it to 1400 K in 9 ps and then to 100 K, and relaxed it. r²SCAN at 500 eV (PAW, Γ point, dipole correction) then relaxed it for up to 12 steps, towards 0.12 eV/Å. Atoms tagged 0 stayed where the potentials put them, and those tagged 2 moved as one body. The undoped stacks' and crystalline oxides' values were calculated beforehand in the DFT code, with the same PAW files. A threshold shift is the vacuum step of a blank, which is the same stack with a layer of HfO₂, less this stack's.", "check_against_measurements": "This method missed its check: for six elements, differences between mean shifts were 0.32 V off, where 0.25 was allowed and predicting no change gives 0.44. That supports a large change's direction, and not its size. The other quantities are unchecked. No measured shift was compared for Ce. No measured shift was compared for Po.", "limits": "There is no silicon channel, gate metal or fixed charge, and the layer was put at the interface by hand. The potentials have no explicit long-range electrostatics. PET-MAD's energies favour large dipoles more than r²SCAN's do, so it probably exaggerates differences between layers. The slab's free faces can set its gap. The melt's height is fixed by an assumed volume for each oxide, which the added thickness mostly repeats.", "note": "This is one small glass. Its step scatters from glass to glass by 0.6 to 1.2 V, depending on the layer, so only the mean of many is a prediction. A state's shares are as the DFT code divides it among the atoms, and another division would give other shares.", "zero_of_the_shifts": "The blank only adds HfO₂ to HfO₂, which should shift nothing, yet its vacuum step lies 0.26 ± 0.05 V from that of the stack with no layer, for an unknown cause. So the zero of these shifts is unsure by about that much, and those from the blank were mostly more negative than the measured ones.", "threshold_shift_of_all_cells_V": {"mean": -0.741, "standard_error": 0.06, "cells": 122, "mean_from_the_stack_with_no_layer": -0.474}, "r2SCAN": {"vacuum_step_hafnia_less_silica_eV": -2.208, "slab_gap_eV": 0.481, "highest_filled_state_shares": {"O": 0.83, "Si": 0.04, "Hf": 0.01, "Po": 0.09, "Ce": 0.02}, "lowest_empty_state_shares": {"O": 0.04, "Si": 0.0, "Hf": 0.0, "Po": 0.0, "Ce": 0.96}, "threshold_shift_V": 0.281, "largest_force_left_eV_per_angstrom": 0.155, "dopants": {"Ce": {"effective_coordination_number": 5.6, "oxygen_bond_angstrom": 2.271, "share_of_its_oxygens_on_Si": 0.38, "share_of_its_oxygens_on_Hf": 0.57}, "Po": {"effective_coordination_number": 4.17, "oxygen_bond_angstrom": 2.123, "share_of_its_oxygens_on_Si": 0.56, "share_of_its_oxygens_on_Hf": 0.33}}, "Si_O_Si_bridges": 39, "oxygens_on_one_Si": 18, "O_O_bonds": 0}, "structure_from_the_learned_potentials": {"cell_angstrom": [10.5, 10.5, 30.0], "elements": "O O O O Si O O Si Si Si O O Si O O O O Si Si O O O O O Si Si O Si O O O O O Si Si Si O Si Si Si Si O O O O O O Si O O O O O O O O O O Si Si Si O O Si O O Si O O O Si O O O O O Hf O O Hf O O O O Hf O O O O O O O Hf O Hf O Hf O O Hf O O Hf Hf Hf Hf O Hf Hf O O Hf O O Hf O O O O O O Hf Hf O Hf O O O O O Hf Hf Hf O O Hf O Hf O O Hf O O O O O O O O Po O O O Ce Po O Ce O O Ce Po O O Po O O O Ce", "tags": "101101000001100010010001011001010111111110001101100101011110111010010001211112222122122111112211122211121112211212122121211121121212222212211222111111111111111111111111", "positions_angstrom": [[2.784, 6.73, 10.478], [8.428, 9.501, 7.628], [1.291, 2.612, 9.72], [0.355, 5.682, 10.906], [6.46, 1.243, 6.152], [8.489, 1.003, 16.762], [7.334, 5.438, 5.869], [0.918, 10.482, 6.666], [5.293, 10.36, 8.397], [8.407, 6.592, 6.327], [3.147, 2.494, 6.235], [9.661, 5.26, 13.12], [7.154, 7.73, 11.33], [2.041, 4.934, 6.205], [6.105, 4.55, 8.119], [6.341, 0.931, 7.744], [5.089, 10.394, 10.005], [0.314, 2.493, 8.479], [7.405, 8.448, 8.324], [2.687, 9.457, 9.806], [0.814, 1.424, 7.388], [8.409, 8.034, 5.497], [5.873, 8.886, 7.935], [4.937, 5.38, 10.14], [0.693, 5.272, 7.073], [5.92, 2.483, 11.345], [9.251, 3.288, 14.765], [3.574, 0.929, 6.28], [9.287, 2.164, 8.872], [4.933, 2.793, 10.072], [3.861, 0.274, 7.756], [6.078, 3.876, 12.214], [2.281, 0.068, 5.768], [1.091, 9.437, 9.482], [5.519, 1.154, 14.083], [9.332, 5.369, 11.506], [1.731, 7.642, 16.738], [1.261, 6.607, 9.88], [8.769, 2.418, 10.424], [8.98, 4.852, 14.564], [3.691, 10.198, 10.817], [7.872, 6.982, 7.819], [10.147, 10.115, 5.718], [5.003, 0.852, 5.482], [7.643, 8.639, 12.543], [0.515, 8.019, 10.016], [0.218, 3.897, 7.738], [1.939, 6.169, 17.394], [0.357, 10.289, 17.188], [9.927, 5.966, 6.302], [1.153, 6.205, 8.3], [5.519, 7.44, 11.366], [7.592, 0.254, 5.492], [5.507, 1.345, 12.435], [3.555, 4.084, 8.246], [7.205, 2.067, 10.493], [3.75, 9.526, 18.971], [3.986, 1.017, 14.635], [2.08, 2.494, 11.075], [6.264, 4.364, 6.487], [4.264, 6.407, 11.152], [0.275, 0.066, 10.236], [8.97, 3.98, 10.799], [4.898, 4.13, 9.159], [8.108, 6.376, 11.246], [6.743, 2.852, 6.037], [3.355, 4.049, 6.62], [9.37, 1.614, 11.687], [0.94, 9.397, 7.87], [4.732, 4.597, 5.932], [8.635, 9.6, 6.019], [7.501, 8.509, 9.926], [4.598, 9.567, 22.703], [8.593, 7.848, 20.945], [8.615, 9.758, 18.704], [8.409, 6.403, 18.609], [9.842, 1.546, 15.407], [7.367, 0.821, 24.462], [2.069, 9.565, 22.496], [0.827, 2.568, 24.085], [7.366, 7.823, 24.474], [5.549, 0.763, 17.383], [7.366, 4.316, 24.469], [4.923, 4.321, 24.511], [7.544, 9.551, 20.393], [4.923, 7.815, 24.514], [4.602, 2.57, 22.698], [3.132, 6.192, 18.562], [8.629, 0.833, 20.88], [1.936, 4.884, 16.453], [3.184, 4.332, 20.838], [6.125, 8.104, 20.204], [6.072, 2.568, 24.091], [9.845, 9.567, 22.706], [5.517, 4.415, 18.007], [5.635, 2.9, 19.403], [7.309, 2.438, 20.429], [4.924, 0.82, 24.514], [7.318, 6.076, 22.513], [6.07, 9.567, 24.094], [0.733, 4.12, 20.099], [3.05, 7.703, 20.816], [4.638, 0.993, 19.048], [0.821, 6.068, 24.087], [1.979, 2.565, 20.336], [2.237, 9.574, 20.331], [0.774, 8.591, 19.469], [3.483, 7.818, 22.982], [6.066, 6.069, 24.094], [8.116, 4.38, 20.792], [3.029, 2.283, 18.611], [8.73, 7.819, 22.996], [0.868, 0.888, 19.923], [7.316, 9.569, 22.509], [7.393, 6.28, 20.367], [4.6, 6.07, 22.694], [10.179, 4.322, 24.516], [7.408, 5.344, 14.478], [2.12, 7.821, 24.46], [6.172, 0.583, 20.287], [9.846, 6.071, 22.701], [1.99, 5.82, 20.32], [9.801, 0.955, 18.59], [3.306, 0.871, 20.867], [3.486, 4.319, 22.979], [7.327, 4.442, 17.344], [8.615, 2.562, 18.952], [2.073, 2.57, 22.496], [2.856, 3.937, 11.213], [2.12, 4.315, 24.454], [4.819, 7.628, 18.736], [3.488, 0.818, 22.98], [8.734, 4.32, 22.994], [10.18, 0.819, 24.514], [9.849, 2.572, 22.702], [0.825, 9.565, 24.086], [5.617, 5.78, 19.567], [8.737, 0.819, 22.991], [2.12, 0.816, 24.45], [6.188, 2.556, 14.638], [7.01, 10.173, 16.537], [2.07, 6.074, 22.501], [10.177, 7.816, 24.518], [7.322, 2.574, 22.508], [9.427, 0.309, 13.992], [0.889, 9.499, 12.796], [1.365, 1.48, 15.165], [4.501, 3.603, 16.518], [6.393, 10.466, 14.694], [9.469, 10.061, 12.055], [3.325, 3.612, 14.144], [6.11, 8.58, 17.537], [5.298, 6.272, 17.076], [7.37, 6.781, 16.508], [10.394, 8.375, 17.631], [3.722, 9.586, 12.297], [9.527, 4.404, 18.09], [8.276, 8.548, 16.076], [2.991, 1.171, 11.175], [2.293, 0.273, 13.477], [5.477, 4.378, 14.109], [9.457, 5.615, 15.936], [0.706, 6.038, 18.504], [2.079, 4.646, 12.957], [3.877, 5.876, 12.671], [0.144, 2.544, 17.362], [1.334, 2.538, 12.529], [2.63, 2.756, 16.362]]}, "structure_after_r2SCAN": {"cell_angstrom": [10.5, 10.5, 30.0], "elements": "O O O O Si O O Si Si Si O O Si O O O O Si Si O O O O O Si Si O Si O O O O O Si Si Si O Si Si Si Si O O O O O O Si O O O O O O O O O O Si Si Si O O Si O O Si O O O Si O O O O O Hf O O Hf O O O O Hf O O O O O O O Hf O Hf O Hf O O Hf O O Hf Hf Hf Hf O Hf Hf O O Hf O O Hf O O O O O O Hf Hf O Hf O O O O O Hf Hf Hf O O Hf O Hf O O Hf O O O O O O O O Po O O O Ce Po O Ce O O Ce Po O O Po O O O Ce", "tags": "101101000001100010010001011001010111111110001101100101011110111010010001211112222122122111112211122211121112211212122121211121121212222212211222111111111111111111111111", "positions_angstrom": [[2.83, 6.756, 10.456], [8.428, 9.501, 7.628], [1.284, 2.616, 9.725], [0.43, 5.654, 10.898], [6.46, 1.243, 6.152], [8.657, 1.164, 16.83], [7.334, 5.438, 5.869], [0.918, 10.482, 6.666], [5.293, 10.36, 8.397], [8.407, 6.592, 6.327], [3.147, 2.494, 6.235], [9.758, 5.174, 13.061], [7.233, 7.779, 11.331], [2.041, 4.934, 6.205], [6.105, 4.55, 8.119], [6.341, 0.931, 7.744], [5.101, 10.388, 10.002], [0.314, 2.493, 8.479], [7.405, 8.448, 8.324], [2.667, 9.462, 9.797], [0.814, 1.424, 7.388], [8.409, 8.034, 5.497], [5.873, 8.886, 7.935], [4.963, 5.396, 10.123], [0.693, 5.272, 7.073], [5.961, 2.523, 11.352], [9.511, 3.451, 15.049], [3.574, 0.929, 6.28], [9.287, 2.164, 8.872], [4.993, 2.796, 10.061], [3.861, 0.274, 7.756], [6.149, 3.92, 12.188], [2.281, 0.068, 5.768], [1.065, 9.432, 9.484], [5.617, 1.253, 14.086], [9.387, 5.374, 11.46], [1.933, 7.73, 16.564], [1.305, 6.609, 9.866], [8.795, 2.455, 10.42], [9.137, 4.934, 14.554], [3.69, 10.2, 10.775], [7.872, 6.982, 7.819], [10.147, 10.115, 5.718], [5.003, 0.852, 5.482], [7.742, 8.689, 12.526], [0.534, 8.002, 10.036], [0.218, 3.897, 7.738], [2.148, 6.299, 17.283], [0.525, 10.475, 17.017], [9.927, 5.966, 6.302], [1.153, 6.205, 8.3], [5.598, 7.455, 11.356], [7.592, 0.254, 5.492], [5.451, 1.423, 12.45], [3.555, 4.084, 8.246], [7.259, 1.998, 10.576], [4.052, 9.68, 18.84], [4.12, 1.149, 14.738], [2.117, 2.519, 11.052], [6.264, 4.364, 6.487], [4.325, 6.452, 11.122], [0.243, 0.038, 10.255], [8.936, 4.046, 10.696], [4.898, 4.13, 9.159], [8.199, 6.429, 11.279], [6.743, 2.852, 6.037], [3.355, 4.049, 6.62], [9.508, 1.751, 11.681], [0.94, 9.397, 7.87], [4.732, 4.597, 5.932], [8.635, 9.6, 6.019], [7.552, 8.54, 9.918], [4.92, 9.711, 22.57], [8.906, 7.971, 20.817], [8.979, 9.809, 18.64], [8.671, 6.577, 18.427], [10.045, 1.584, 15.463], [7.688, 0.965, 24.329], [2.391, 9.709, 22.363], [1.148, 2.711, 23.952], [7.688, 7.967, 24.341], [5.768, 0.934, 17.232], [7.688, 4.46, 24.336], [5.245, 4.465, 24.378], [7.842, 9.664, 20.278], [5.245, 7.959, 24.38], [4.924, 2.713, 22.564], [3.386, 6.337, 18.41], [8.967, 0.971, 20.722], [2.068, 4.949, 16.415], [3.519, 4.48, 20.699], [6.434, 8.235, 20.064], [6.393, 2.712, 23.958], [10.167, 9.711, 22.572], [5.799, 4.554, 17.897], [5.959, 3.045, 19.282], [7.632, 2.604, 20.3], [5.246, 0.964, 24.38], [7.64, 6.22, 22.38], [6.392, 9.711, 23.961], [1.068, 4.255, 19.984], [3.373, 7.842, 20.667], [4.955, 1.139, 18.941], [1.143, 6.212, 23.954], [2.308, 2.721, 20.212], [2.545, 9.722, 20.195], [1.095, 8.817, 19.267], [3.805, 7.962, 22.849], [6.388, 6.212, 23.961], [8.413, 4.532, 20.682], [3.366, 2.45, 18.481], [9.052, 7.963, 22.863], [1.206, 1.033, 19.837], [7.638, 9.713, 22.376], [7.711, 6.409, 20.211], [4.922, 6.214, 22.561], [10.501, 4.465, 24.383], [7.559, 5.374, 14.491], [2.442, 7.965, 24.327], [6.518, 0.728, 20.128], [10.168, 6.215, 22.568], [2.294, 5.948, 20.196], [10.075, 1.076, 18.601], [3.641, 1.017, 20.737], [3.808, 4.463, 22.846], [7.607, 4.558, 17.268], [8.981, 2.75, 18.88], [2.395, 2.714, 22.363], [2.912, 3.955, 11.153], [2.442, 4.459, 24.32], [5.088, 7.774, 18.627], [3.81, 0.962, 22.847], [9.056, 4.464, 22.861], [10.502, 0.963, 24.381], [10.171, 2.715, 22.569], [1.147, 9.709, 23.953], [5.909, 5.92, 19.444], [9.059, 0.963, 22.858], [2.442, 0.96, 24.317], [6.354, 2.634, 14.58], [7.231, 10.33, 16.397], [2.392, 6.218, 22.368], [10.499, 7.96, 24.385], [7.644, 2.718, 22.374], [9.34, 0.504, 14.061], [0.869, 9.724, 12.928], [1.546, 1.631, 15.074], [4.747, 3.862, 16.354], [6.494, 10.518, 14.588], [9.499, 10.211, 12.12], [3.476, 3.676, 14.045], [6.37, 8.756, 17.42], [5.575, 6.432, 16.975], [7.611, 6.962, 16.39], [10.606, 8.539, 17.499], [3.75, 9.59, 12.254], [9.864, 4.504, 17.805], [8.581, 8.751, 16.007], [3.014, 1.181, 11.119], [2.462, 0.388, 13.436], [5.605, 4.442, 14.096], [9.679, 5.874, 15.792], [0.941, 6.205, 18.425], [2.2, 4.694, 12.884], [3.924, 5.931, 12.637], [0.487, 2.626, 17.363], [1.437, 2.577, 12.531], [2.895, 2.83, 16.247]]}, "run_times": ["melt and quench of 2 cells with the learned potential PET-MAD, 64 runs (168 atoms): 2,161 to 6,933 s each on 4 vCPUs (AMD EPYC, Intel Xeon).", "r²SCAN relaxation, 127 runs (168 atoms): 713 to 6,654 s each on 16 vCPUs (AMD EPYC, Intel Xeon).", "HSE06 single point, 4 runs (168 atoms): 959 to 1,657 s each on 16 vCPUs (AMD EPYC, Intel Xeon).", "r²SCAN relaxation, with no result as it passed its time limit: 21,604 s on 16 vCPUs (Intel Xeon)."]}